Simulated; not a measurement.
{"formula": "La6AlBi", "space_group": "P4/mmm", "property": "relaxed structure and formation energy", "method": {"name": "r²SCAN", "program": "our DFT code", "known_error": "On alloys and other crystals with few anions or none in our tests, it missed measured formation enthalpies by 0.05 eV per atom and volumes by 1.5% on average. Its competing phases and elements may have used any of our builds. Put on one zero, their energies agreed within 0.13 meV per atom in nine of ten, but about one magnetic run in fifty ended in another state."}, "notes": ["A learned potential took the relaxation's first steps, and DFT finished it. No distortion of lower symmetry was looked for, except any that an order of spins or orbitals brings, so the crystal may be unstable against one.", "The values with spin–orbit coupling rest on a further run, with no atom moved and the spins started along c. All the others leave it out. In our tests on six compounds, our DFT code and VASP differed by 0.01 eV per atom on average in the coupling's effect on the formation energy.", "The hull is built from a list of measured and predicted phases of these elements, in the same method. Most of those were relaxed by a learned potential and then loosely by DFT, which in a few left the potential's cell as it was.", "Without spin–orbit coupling, which lowers free atoms of Tl, Pb, Bi and Po, the cohesive energy is too high.", "The states at the Fermi level are averaged over about 0.1 eV.", "A label such as La1 counts that element's sites, in the structure's order.", "The formation energy is relative to double hcp La, fcc Al and rhombohedral Bi.", "Our list of phases has no other structure of this formula, so none was compared."], "caution": "Some of these results are doubtful; see the notes after them.", "structure": {"cell": {"a": 5.011, "c": 10.154}, "sites": [["La", "1a", 0, 0, 0], ["La", "1b", 0, 0, 0.5], ["La", "4i", 0, 0.5, 0.2422], ["Al", "1c", 0.5, 0.5, 0], ["Bi", "1d", 0.5, 0.5, 0.5]], "relaxed_in": "r²SCAN", "before_relaxation": {"source": "a calculated one from the Alexandria database", "space_group": "P4/mmm", "cell": {"a": 5.024, "c": 10.069}, "sites": [["La", "1a", 0, 0, 0], ["La", "1b", 0, 0, 0.5], ["La", "4i", 0, 0.5, 0.2434], ["Al", "1c", 0.5, 0.5, 0], ["Bi", "1d", 0.5, 0.5, 0.5]]}}, "values": {"formation_energy_eV_per_atom": -0.412, "energy_above_hull_meV_per_atom": 62, "cohesive_energy_eV_per_atom": 4.09, "band_gap_eV": 0.0, "states_at_fermi_level_per_eV_per_atom": 1.39, "unenhanced_sommerfeld_coefficient_mJ_per_K2_per_mol_of_atoms": 3.29, "density_g_per_cm3": 6.96, "volume_Å3_per_atom": 31.88, "magnetic_order": "ferromagnetic", "kind_of_order_is_decided_in_this_method": false, "net_moment_μB_per_formula_unit": 0.24, "formation_energy_with_spin_orbit_eV_per_atom": -0.4, "band_gap_with_spin_orbit_eV": 0.0, "dimensions_of_bonding": 3, "is_polar": false, "nearest_neighbours_Å": {"La–Al": 3.51, "La–La": 3.51, "La–Bi": 3.54}, "neighbours": {"La1": "8 La at 3.51 Å and 4 Al at 3.54 Å [cuboctahedron]", "La2": "4 Bi at 3.54 Å and 8 La at 3.62 Å", "La3": "8 La (2 at 3.51, 4 at 3.54 and 2 at 3.62 Å), 2 Al at 3.51 Å and 2 Bi at 3.62 Å [cuboctahedron]", "Al": "12 La (8 at 3.51 and 4 at 3.54 Å) [cuboctahedron]", "Bi": "12 La (4 at 3.54 and 8 at 3.62 Å) [cuboctahedron]"}, "lowest_mixture_of_other_formulas": [{"formula": "La3Al", "space_group": "P6_3/mmc", "share_of_atoms": 0.5, "formation_energy_eV_per_atom": -0.259, "structure_is_from": "the Materials Project"}, {"formula": "La2Bi", "space_group": "I4/mmm", "share_of_atoms": 0.375, "formation_energy_eV_per_atom": -0.917, "structure_is_from": "the Materials Project"}, {"formula": "La", "share_of_atoms": 0.125}], "energy_above_that_mixture_meV_per_atom": 62}, "notes_on_the_results": {"notes": ["The magnetic order is undecided, since the lowest states are too close to rank with confidence. DFT often gives a metal weak moments that the real one lacks, so this one's may not be real.", "Its states at the Fermi level have no value with spin–orbit coupling, since the ground state and the further runs with it and without it don't all have the same net moment, which may or may not be the coupling's doing."]}, "run_times": {"relaxation_and_ground_state": ["The learned potential PET-MAD, first guess at the structure, which DFT may not use (8 atoms): 10 s on 4 vCPUs (AMD EPYC).", "Our DFT code, r²SCAN single point, 19 runs (8 atoms): from 10 s (150 k-points, light settings) to 1.8 min (128 k-points, spin-polarised, light settings) on 4 vCPUs (Intel Xeon), summing to 18 min.", "Our DFT code, r²SCAN single point, 6 runs (16 atoms, spin-polarised, light settings): from 13 s to 32 s (both of those: 64 k-points) on 16 vCPUs, summing to 2.2 min.", "Our DFT code, r²SCAN relaxation, 4 runs (8 atoms, 144 k-points, spin-polarised): from 9 s (2 steps) to 28 s (5 steps) on 16 vCPUs, summing to 74 s.", "Our DFT code, r²SCAN single point with band energies (8 atoms, 384 k-points, bands at 101 k-points, spin-polarised): 39 s on 16 vCPUs (Intel Xeon).", "Our DFT code, r²SCAN single point with density of states (8 atoms, 64 k-points, 512-point k-mesh for the density of states, spin-polarised): 16 s on 16 vCPUs (Intel Xeon).", "Our DFT code, r²SCAN+SOC single point with density of states (8 atoms, 64 k-points, 512-point k-mesh for the density of states): 39 s on 16 vCPUs (Intel Xeon).", "Together these used 2.6 vCPU-hours."]}}